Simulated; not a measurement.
{"formula": "Ti4NiIr3", "space_group": "I4/mmm", "property": "surface energy and work function", "of": {"face": "(0 0 1)", "termination": "half a plane of Ir, with 2 Ti at 1.69 Å, NiIr at 3.35 Å, 2 Ti at 5.02 Å, 2 Ir at 6.74 Å and 2 Ti at 8.46 Å beneath it as cut"}, "method": {"name": "r²SCAN on a slab", "program": "dft", "known_error": "In our r²SCAN tests, work functions were 0.2 eV too low on average and up to 0.7 (37 faces of 16 crystals), and five elements' mean surface energies within 21% of measurement; compounds' are untested."}, "notes": ["The surface stress is rough: in our test on one face of a metal, it went from 0.8 to 1.9 N/m with the mesh and the thickness.", "The moments are sizes, for each element's outermost atoms, however deep those lie. Each is within a sphere whose radius is about 0.4 of its atom's shortest bond, so a change in that bond at the face changes the value by that alone.", "The cut leaves half of one plane on each side, and a face that ends in a whole plane can have very different values.", "The cut breaks 46.6 Ti–Ir (2.71 Å), 23.3 Ir–Ir (2.93 Å) and 11.6 Ti–Ti (3.44 Å) bonds per nm², for the two new faces together.", "The slab is bare and stoichiometric. A learned potential (PET-OMat) chose its cut and starting positions, from which r²SCAN relaxed it. A reconstruction may have been missed, and no other thickness was tried.", "The values leave out spin–orbit coupling."], "caution": "Some of these results are doubtful; see the notes after them.", "structure": {"cell": {"a": 4.144, "c": 13.539}, "sites": [["Ti", "8g", 0, 0.5, 0.123], ["Ni", "2a", 0, 0, 0], ["Ir", "2b", 0, 0, 0.5], ["Ir", "4e", 0, 0, 0.2477]], "relaxed_in": "r²SCAN", "starting_structure": "a calculated one from the Alexandria database", "slab": {"atoms": 16, "thickness_A": 13.5, "surface_cell": {"a": 4.14, "b": 4.14, "gamma": 90.0}}}, "values": {"surface_energy_J_per_m2": 2.34, "work_function_eV": 4.04, "tensile_surface_stress_averaged_over_directions_N_per_m": -1.0, "outer_atoms_move_out_from_slab_middle_A": {"Ir": -0.38}, "moment_within_spheres_of_topmost_atoms_μB": {"Ni": 0.0}, "their_moment_within_spheres_in_the_crystal_μB": {"Ni": 0.36}}, "ground_state": {"method": "r²SCAN", "program": "dft", "energy_above_hull_meV_per_atom": 47, "magnetic_order": "antiferromagnetic", "kind_of_order_is_decided_in_this_method": false}, "notes_on_the_results": {"notes": ["The slab loses the crystal's weak moments, of up to 0.36 μB, so its energy is counted from the crystal without them. A run can lose moments even where they would lower its energy, so a slab with moments may be lower.", "The remaining notes are on the crystal's structure and ground state.", "The magnetic order is undecided, since the lowest states are too close to rank with confidence. DFT often gives a metal weak moments that the real one lacks, so this one's may not be real."]}, "run_times": {"this_property": ["The learned potential PET-OMat, first guess at the structure, which DFT may not use (16 atoms): 9 s on 4 vCPUs (AMD EPYC).", "The learned potential PET-OMat, screening and relaxations of candidate slabs, 3 runs (at most 96 atoms): from 45 s (1 face) to 3.7 min (13 faces) on 16 vCPUs, summing to 6.2 min.", "r²SCAN relaxation in a fixed cell, 5 runs (spin-polarised, cell with vacuum): from 49 s (16 atoms, 81 k-points, 4 steps) to 11 min (96 atoms, 15 k-points, 8 steps) on 16 vCPUs, summing to 19 min.", "r²SCAN single point, 8 runs: from 21 s (16 atoms, 980 k-points) to 18 min (96 atoms, 28 k-points, spin-polarised, cell with vacuum) on 16 vCPUs, summing to 37 min.", "r²SCAN single point (16 atoms, 196 k-points, cell with vacuum): 2.1 min on 4 vCPUs (Intel Xeon).", "Together these used 17 vCPU-hours.", "These runs were for 4 cuts of its faces together."]}}